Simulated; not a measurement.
{"formula": "ScCu", "space_group": "Pm-3m", "property": "surface energy and work function", "of": {"face": "(1 1 1)", "termination": "half a plane of Cu, with Sc at 0.93 Å beneath it as cut"}, "method": {"name": "r²SCAN on a slab", "program": "dft", "known_error": "In our r²SCAN tests, work functions were 0.2 eV too low on average and up to 0.7 (37 faces of 16 crystals), and five elements' mean surface energies within 21% of measurement; compounds' are untested."}, "notes": ["The surface stress is rough: in our test on one face of a metal, it went from 0.8 to 1.9 N/m with the mesh and the thickness.", "The cut leaves half of one plane on each side, and a face that ends in a whole plane can have very different values.", "The cut breaks 33.1 Sc–Cu (2.80 Å), 16.5 Cu–Cu (3.24 Å) and 16.5 Sc–Sc (3.24 Å) bonds per nm², for the two new faces together.", "The slab is bare and stoichiometric. A learned potential (PET-OMat) chose its cut and starting positions, from which r²SCAN relaxed it. A reconstruction may have been missed, and no other thickness was tried."], "caution": "The crystal's structure or ground state is in some doubt; see the notes after the results.", "structure": {"cell": {"a": 3.236}, "sites": [["Sc", "1a", 0, 0, 0], ["Cu", "1b", 0.5, 0.5, 0.5]], "relaxed_in": "r²SCAN", "starting_structure": "a measured one from the Crystallography Open Database", "slab": {"atoms": 32, "thickness_A": 14.9, "surface_cell": {"a": 4.58, "b": 7.93, "gamma": 90.0}}}, "values": {"surface_energy_J_per_m2": 1.55, "work_function_eV": 3.14, "tensile_surface_stress_averaged_over_directions_N_per_m": 1.8, "outer_atoms_move_out_from_slab_middle_A": {"Cu": -0.43}}, "ground_state": {"method": "r²SCAN", "program": "dft", "energy_above_hull_meV_per_atom": 0, "magnetic_order": "none"}, "notes_on_the_results": {"notes": ["Another cut of this face gives 1.57 J/m², as the mean of its two sides.", "The remaining notes are on the crystal's structure and ground state.", "Learned potentials relaxed some other structures of this formula and put them higher, and DFT didn't calculate them, so one may still be lower."]}, "run_times": {"this_property": ["The learned potential PET-OMat, first guess at the structure, which DFT may not use (2 atoms): 9 s on 4 vCPUs (Intel Xeon).", "The learned potential PET-OMat, screening and relaxations of candidate slabs, 3 runs (at most 112 atoms): from 21 s (1 face) to 66 s (7 faces) on 16 vCPUs (AMD EPYC), summing to 1.8 min.", "r²SCAN relaxation in a fixed cell, 2 runs (cell with vacuum): 34 s (14 atoms, 96 k-points, 5 steps) and 80 s (10 atoms, 144 k-points, 4 steps) on 4 vCPUs.", "r²SCAN relaxation in a fixed cell, 2 runs (cell with vacuum): 10 s (16 atoms, 64 k-points, 5 steps) and 33 s (32 atoms, 40 k-points, 4 steps) on 16 vCPUs (AMD EPYC).", "r²SCAN single point, 7 runs: from 6 s (2 atoms, 6,069 k-points) to 63 s (4 atoms, 2,940 k-points) on 4 vCPUs, summing to 4.7 min.", "r²SCAN single point (32 atoms, 84 k-points, cell with vacuum): 30 s on 16 vCPUs (AMD EPYC).", "Together these used 75 vCPU-minutes.", "These runs were for 4 cuts of its faces together."]}}